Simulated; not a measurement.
{"formula": "CuCo3S8", "space_group": "R-3", "property": "Bader charges", "method": {"name": "r²SCAN, with Bader's analysis of the density", "program": "our DFT code", "known_error": "In our tests on over 100 crystals, our DFT code's and VASP's mean charges of an element differed by 0.01 e in the median, and by about 0.3 e at most, in perchlorates, where our DFT code's match a calculation with all the electrons."}, "notes": ["A Bader charge is not an oxidation state: in a salt it's usually smaller, and in an alloy it also counts how the atoms share the space.", "Our own script averages the atoms' charges, and gives any maximum of the density on a bond between two like atoms of a non-metal or metalloid to those atoms.", "Electrons between the atoms, as in an electride, count as an atom's unless the density has a maximum there.", "The remaining notes are on the crystal's structure and ground state.", "Without a U, r²SCAN can turn an insulating sulfide or selenide with moments into a metal, as r²SCAN did GaV₄S₈ in our tests, though most such metals had no gap in HSE06 either.", "r²SCAN can give a metal moments that are too large, or that the real one lacks, and can choose the wrong order."], "values": {"mean_charges_e": {"Cu": 0.66, "Co": 0.75, "S": -0.36}, "mean_basin_volumes_Å3": {"Cu": 10.6, "Co": 9.8, "S": 16.7}}, "structure": {"cell": {"a": 7.911, "c": 9.626}, "sites": [["Cu", "3a", 0, 0, 0], ["Co", "9e", 0.5, 0, 0], ["S", "6c", 0, 0, 0.3903], ["S", "18f", 0.0215, 0.2691, 0.8649]], "relaxed_in": "r²SCAN", "starting_structure": "a calculated one from the Open Quantum Materials Database"}, "ground_state": {"method": "r²SCAN", "program": "our DFT code", "energy_above_hull_meV_per_atom": 34, "magnetic_order": "ferromagnetic"}, "run_times": {"this_property": ["Our DFT code, r²SCAN single point with Bader charges (12 atoms, 648 k-points, spin-polarised): 51 s on 16 vCPUs (AMD EPYC)."]}}